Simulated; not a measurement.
{"formula": "ZrAuIn", "space_group": "F-43m", "property": "band gap", "method": {"name": "HSE06, without phonons or spin–orbit coupling, but for the values that name the coupling", "program": "dft"}, "notes": ["The change that spin–orbit coupling makes to the gap is from HSE06 made self-consistent with it.", "In our tests on 16 gaps under 4 eV, HSE06 with the coupling was 0.2 eV narrower than measured on average, and it can be 1 eV narrower in an ionic crystal."], "values": {"band_gap_eV": 0.68, "gap_type": "indirect", "valence_top_at": "Γ", "conduction_bottom_at": "X", "least_direct_gap_eV": 0.89, "least_direct_gap_at": "X", "band_gap_with_spin_orbit_eV": 0.58, "least_direct_gap_with_spin_orbit_eV": 0.85}, "structure": {"cell": {"a": 6.467}, "sites": [["Zr", "4a", 0, 0, 0], ["Au", "4c", 0.25, 0.25, 0.25], ["In", "4b", 0.5, 0.5, 0.5]], "relaxed_in": "r²SCAN", "starting_structure": "a calculated one from the Materials Project"}, "ground_state": {"method": "r²SCAN", "program": "dft", "energy_above_hull_meV_per_atom": 0, "band_gap_eV": 0.6, "band_gap_with_spin_orbit_eV": 0.48, "magnetic_order": "none"}, "notes_on_the_results": {"on_the_method": {"known_error": "In our tests on 27 semiconductors to which it gave under 1 eV, HSE06 missed the measured gap by 0.2 eV on average."}}, "run_times": {"this_property": ["HSE06 single point with band energies, 2 runs (3 atoms, bands at 1 k-point): 8 s (4×4×4 k-mesh) and 16 s (6×6×6 k-mesh) on 16 vCPUs (AMD EPYC).", "HSE06+SOC single point with band energies (3 atoms, 4×4×4 k-mesh, bands at 1 k-point): 32 s on 16 vCPUs (AMD EPYC).", "Together these used 15 vCPU-minutes."]}}